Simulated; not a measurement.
{"formula": "NbVO4", "space_group": "P2_1/c", "property": "relaxed structure and formation energy", "method": {"name": "r²SCAN+U (U = 1 eV on V)", "program": "dft", "known_error": "On oxides and halides with a U in our tests, it missed measured formation enthalpies by 0.03 eV per atom and volumes by 1% on average. Its competing phases and elements may have used any of our builds. Put on one zero, their energies agreed within 0.13 meV per atom in nine of ten, but about one magnetic run in fifty ended in another state."}, "notes": ["A learned potential took the relaxation's first steps, and DFT finished it. No distortion of lower symmetry was looked for, except any that an order of spins or orbitals brings, so the crystal may be unstable against one.", "The hull is built from a list of measured and predicted phases of these elements, in the same method. Most of those were relaxed by a learned potential and then loosely by DFT, which in a few left the potential's cell as it was.", "The energies of the metals with a U, and of O₂, F₂ and Cl₂, each have a shift that is fitted to measured formation enthalpies.", "A label such as O1 counts that element's sites, in the structure's order.", "The formation energy is relative to bcc Nb, V's fitted energy and O₂'s fitted energy.", "Its gap is called direct or indirect in the zone of the magnetic cell, which is twice as large as the crystal's primitive cell and folds its bands.", "In our tests on oxides, the gap in r²SCAN with a U missed measured ones by 0.5 eV on average, and was about as often too wide as too narrow.", "r²SCAN+U can choose the wrong magnetic order, or give one to a crystal that really has none."], "caution": "Some of these results are doubtful; see the notes after them.", "values": {"formation_energy_eV_per_atom": -2.819, "energy_above_hull_meV_per_atom": 15, "band_gap_eV": 0.89, "gap_is_direct": false, "least_direct_gap_eV": 0.99, "density_g_per_cm3": 5.17, "volume_Å3_per_atom": 11.13, "magnetic_order": "antiferromagnetic", "kind_of_order_is_decided_in_this_method": true, "net_moment_μB_per_formula_unit": 0.0, "dimensions_of_bonding": 3, "is_polar": false, "nearest_neighbours_Å": {"Nb–O": 1.98, "V–O": 2.01}, "neighbours": {"Nb": "6 O (4 at 1.98 and 2 at 2.00 Å) [NbO₆ octahedron, angles 84 to 96°]", "V": "6 O (2 at 2.01, 2 at 2.03 and 2 at 2.04 Å) [VO₆ octahedron, angles 81 to 99°]", "O1": "2 Nb at 1.98 and 2.00 Å and 1 V at 2.04 Å", "O2": "1 Nb at 1.98 Å and 2 V at 2.01 and 2.03 Å"}, "shortest_distances_of_other_pairs_Å": {"Nb–V": 3.03, "Nb–Nb": 3.65, "V–V": 3.65}, "lowest_mixture_of_other_formulas": [{"formula": "Nb2O5", "space_group": "C2/c", "share_of_atoms": 0.583, "formation_energy_eV_per_atom": -2.995, "structure_is_from": "the Materials Project"}, {"formula": "V2O3", "space_group": "C2/c", "share_of_atoms": 0.417, "formation_energy_eV_per_atom": -2.517, "structure_is_from": "the Materials Project"}], "energy_above_that_mixture_meV_per_atom": -24}, "structure": {"cell": {"a": 5.602, "b": 4.691, "c": 5.581, "beta": 114.42}, "sites": [["Nb", "2a", 0, 0, 0], ["V", "2d", 0.5, 0, 0.5], ["O", "4e", 0.1454, 0.203, 0.3412], ["O", "4e", 0.342, 0.6974, 0.6444]], "relaxed_in": "r²SCAN+U (U = 1 eV on V)", "before_relaxation": {"source": "a calculated one from the Alexandria database", "space_group": "P2_1/c", "cell": {"a": 5.69, "b": 4.77, "c": 5.677, "beta": 114.48}, "sites": [["Nb", "2a", 0, 0, 0], ["V", "2d", 0.5, 0, 0.5], ["O", "4e", 0.1455, 0.2029, 0.3401], ["O", "4e", 0.3409, 0.6971, 0.6431]]}}, "notes_on_the_results": {"notes": ["Through its 6 O, Nb shares edges with 2 V, and corners with 4 Nb (Nb–O–Nb 133°) and 4 V. Through its 6 O, V shares edges with 2 Nb, and corners with 4 Nb and 4 V (V–O–V 129°).", "The crystal lies 15 meV per atom above another structure of this formula, one from OQMD in space group C2/m. That structure has a formation energy of −2.834 eV per atom and 12.8 Å³ per atom, and is listed with 12 atoms in its primitive cell. On its own mesh of k-points, that structure's gap is 1.5 eV in r²SCAN+U (a full calculation may find another magnetic order, and a gap that differs by about 1 eV).", "Occupations of the d shells' natural orbitals, out of 1 for each spin, with U = 1 eV on V: V, majority 0.97, 0.96, 0.28, 0.23, 0.15 and minority 0.22, 0.20, 0.10, 0.07, 0.06.", "The electrons with a U may settle in several states, and this is the lowest that a search found in this cell."]}, "run_times": {"relaxation_and_ground_state": ["The learned potential PET-OMat, first guess at the structure, which DFT may not use (12 atoms): 7 s on 4 vCPUs (AMD EPYC).", "r²SCAN+U single point, 12 runs: from 12 s (12 atoms, 120 k-points, light settings) to 26 s (12 atoms, 160 k-points, spin-polarised, light settings) on 4 vCPUs (AMD EPYC), summing to 3.9 min.", "r²SCAN+U single point, 12 runs (spin-polarised): from 13 s (12 atoms, 120 k-points, light settings) to 26 s (24 atoms, 144 k-points) on 16 vCPUs (AMD EPYC), summing to 3.5 min.", "r²SCAN+U search for the lowest filling of the orbitals, 2 runs (spin-polarised, light settings): 11 s (24 atoms, 12 k-points) and 40 s (12 atoms, 3×3×3 k-mesh) on 4 vCPUs (AMD EPYC).", "r²SCAN+U relaxation (12 atoms, 120 k-points, spin-polarised, 6 steps): 15 s on 16 vCPUs (AMD EPYC).", "r²SCAN+U single point with band energies, 2 runs (24 atoms, 144 k-points, spin-polarised): 25 s (bands at 34 k-points) and 40 s (bands at 154 k-points) on 16 vCPUs (AMD EPYC).", "Together these used 96 vCPU-minutes."]}}